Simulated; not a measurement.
{"formula": "RbAuI2Br", "space_group": "C2/m", "property": "Bader charges", "method": {"name": "r²SCAN+rVV10, with Bader's analysis of the density", "program": "our DFT code", "known_error": "In our tests on over 100 crystals, our DFT code's and VASP's mean charges of an element differed by 0.01 e in the median, and by about 0.3 e at most, in perchlorates, where our DFT code's match a calculation with all the electrons."}, "notes": ["Sites are numbered by element in the order of the structure's list, and are given only where an element's atoms differ by 0.05 e or more.", "A Bader charge is not an oxidation state: in a salt it's usually smaller, and in an alloy it also counts how the atoms share the space.", "Our own script averages the atoms' charges, and gives any maximum of the density on a bond between two like atoms of a non-metal or metalloid to those atoms.", "The values leave out spin–orbit coupling."], "caution": "The crystal's structure or ground state is in some doubt; see the notes after the results.", "structure": {"cell": {"a": 13.279, "b": 7.899, "c": 8.397, "beta": 123.02}, "sites": [["Rb", "4i", 0.2438, 0, 0.7671], ["Au", "2a", 0, 0, 0], ["Au", "2d", 0, 0.5, 0.5], ["I", "8j", 0.0303, 0.2618, 0.3023], ["Br", "4i", 0.2188, 0, 0.158]], "relaxed_in": "r²SCAN+rVV10", "starting_structure": "a calculated one, made by putting other elements into a structure from the Materials Project or the Crystallography Open Database and relaxing it with the learned potential PET-OMat"}, "values": {"mean_charges_e": {"Rb": 0.86, "Au": 0.16, "I": -0.28, "Br": -0.47}, "charges_of_unlike_sites_e": {"Au1": 0.2, "Au2": 0.13}, "mean_basin_volumes_Å3": {"Rb": 31.5, "Au": 22.8, "I": 46.1, "Br": 38.0}}, "ground_state": {"method": "r²SCAN+rVV10", "program": "our DFT code", "energy_above_hull_meV_per_atom": 0, "magnetic_order": "none"}, "notes_on_the_results": {"notes": ["The remaining notes are on the crystal's structure and ground state.", "In r²SCAN+rVV10, a gap as narrow as this crystal's is often half the real one, or less."]}, "run_times": {"this_property": ["Our DFT code, r²SCAN+rVV10 single point with Bader charges (10 atoms, 5×5×5 k-mesh): 9 s on 16 vCPUs (AMD EPYC)."]}}